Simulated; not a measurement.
{"formula": "In6S7", "space_group": "P2_1/m", "property": "an insulator's quasiparticle gap, as photoemission measures it", "method": {"name": "G₀W₀, starting from the crystal as relaxed in r²SCAN", "program": "dft", "settings": {"start": "HSE06"}, "as_run": ["G₀W₀ from HSE06, by the DFT code, on the structure that r²SCAN relaxed in the DFT code, with the screening's full dependence on frequency and without spin–orbit coupling or phonons."], "by_quantity": ["band gap, least direct gap: G₀W₀ from HSE06"], "in_general": "One step of many-body perturbation theory corrects a starting functional's band edges for screened exchange and correlation. Excitons, phonons and spin–orbit coupling, which usually lower absorption edges, are left out. Started from r²SCAN it averaged 0.1 eV above 24 simple solids' measured gaps, and started from HSE06 0.3, scattering by 0.2. From r²SCAN, shallow filled d levels left gaps too narrow, by 1.4 eV in CuCl and 0.5 in ZnO, probably partly because our basis is incomplete. The DFT code calculates the quasiparticle levels. Our own scripts extrapolate them in plane waves and k-points, interpolate the corrections onto the crystal's denser bands, and for heavy atoms may estimate spin–orbit coupling from its effect in r²SCAN."}, "notes": ["G₀W₀ from HSE06, by the DFT code, on the structure that r²SCAN relaxed in the DFT code, with the screening's full dependence on frequency and without spin–orbit coupling or phonons."], "caution": "Some of these results are doubtful; see the notes after them.", "structure": {"cell": {"a": 9.168, "b": 3.906, "c": 17.39, "beta": 101.98}, "sites": [["In", "2e", 0.0239, 0.25, 0.1035], ["In", "2e", 0.0711, 0.25, 0.6238], ["In", "2e", 0.327, 0.25, 0.9689], ["In", "2e", 0.4719, 0.25, 0.7768], ["In", "2e", 0.6442, 0.25, 0.4531], ["In", "2e", 0.8172, 0.25, 0.6875], ["S", "2e", 0.1163, 0.25, 0.8485], ["S", "2e", 0.1671, 0.25, 0.4971], ["S", "2e", 0.2381, 0.25, 0.2286], ["S", "2e", 0.537, 0.25, 0.0894], ["S", "2e", 0.5583, 0.25, 0.5898], ["S", "2e", 0.7511, 0.25, 0.324], ["S", "2e", 0.8313, 0.25, 0.9675]], "relaxed_in": "r²SCAN", "starting_structure": "a measured one from the Crystallography Open Database"}, "values": {"band_gap_by_G₀W₀_from_HSE06_in_eV": 1.21, "least_direct_gap_by_G₀W₀_from_HSE06_in_eV": 1.21, "excess_of_the_least_direct_gap_over_the_band_gap_by_G₀W₀_from_HSE06_in_eV": 0}, "notes_on_the_results": {"notes": ["Band gap by G₀W₀: 1.21 eV, direct, at the zone-boundary point k = (0, 0, 0.5). Here k is in the reciprocal axes of the conventional cell.", "In HSE06, G₀W₀'s two edge states lie 0.81 eV apart. With bare exact exchange in place of HSE06's exchange and correlation they would lie 5.1 eV apart, so screening takes back 3.9 eV. The quasiparticles' weights Z are 0.79 at the top and 0.80 at the bottom.", "Convergence: 10 k-points, with the screening and the empty bands cut off at 100 eV, give an unconverged 1.17 eV. Extrapolating the mesh, from 6 and 10 points, changes that by −0.02 eV. Extrapolating the basis, by runs with harder PAW files and cutoffs of up to 260 eV on a coarser mesh, and by a remainder that is fitted to higher cutoffs in small cells, changes it by +0.07 eV. An edge lies between the mesh's points, where the correction is interpolated. The numerical error is about ±0.06 eV, mostly from the basis.", "Spin–orbit coupling changes r²SCAN's gap by under 0.02 eV."], "on_the_method": {"caveats": ["An edge lies between the mesh's points, where the correction is interpolated. The numerical error is about ±0.06 eV, mostly from the basis."], "uncertainty_of_the_calculation": {"band gap": "0.06 eV"}}}, "run_times": {"this_calculation": ["G₀W₀@HSE06 quasiparticle energies with their ground state, 3 runs (26 atoms): from 62 s (2 k-points, 1,656 bands, 105 eV screening cutoff) to 3.6 min (2 k-points, 3,100 bands, 165 eV screening cutoff) on 16 vCPUs, summing to 7.5 min.", "G₀W₀@HSE06 quasiparticle energies with their ground state, 2 runs (26 atoms): 84 s (10 k-points, 1,503 bands, 100 eV screening cutoff) and 4.7 min (2 k-points, 5,967 bands, 260 eV screening cutoff) on 60 vCPUs (AMD EPYC).", "G₀W₀@HSE06 quasiparticle energies with their ground state (26 atoms, 2 k-points, 1,503 bands, 100 eV screening cutoff): 84 s on 4 vCPUs (AMD EPYC).", "r²SCAN single point with band energies (26 atoms, 48 k-points, bands at 6 k-points): 7 s on 16 vCPUs (AMD EPYC).", "r²SCAN+SOC single point with band energies (26 atoms, 24 k-points, with a search for the band edges over many further k-points): 24 s on 16 vCPUs (AMD EPYC).", "Together these used 8.3 vCPU-hours."]}}